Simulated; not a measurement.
{"formula": "RbKIn2Pb2", "space_group": "P4mm", "property": "plasma frequency and Fermi velocity", "method": {"name": "r²SCAN", "program": "The DFT code and BoltzTraP2 26.3.1", "known_error": "In our tests on 28 metals, its plasma frequencies missed the measured ones by 13% in the median and were mostly too high, most of all in the magnets Fe and FeSn, at 1.7 and 2.6 times the measured."}, "caution": "Some of these results are doubtful; see the notes after them.", "structure": {"cell": {"a": 4.975, "c": 8.831}, "sites": [["Rb", "1a", 0, 0, 0], ["K", "1b", 0.5, 0.5, 0.3332], ["In", "2c", 0.5, 0, 0.6575], ["Pb", "1a", 0, 0, 0.4443], ["Pb", "1b", 0.5, 0.5, 0.8694]], "relaxed_in": "r²SCAN", "starting_structure": "a calculated one from the Open Quantum Materials Database"}, "values": {"plasma_frequency_eV": null, "rms_fermi_velocity_1e5_m_per_s": null, "resistivity_times_mean_free_path_1e-16_ohm_m2": null}, "ground_state": {"method": "r²SCAN", "program": "dft", "energy_above_hull_meV_per_atom": 2, "magnetic_order": "none"}, "notes_on_the_results": {"notes": ["The sums over the Fermi surface are at 300 K, without spin–orbit coupling. The plasma frequency is Drude's, unscreened. All electrons are taken to have one mean free path λ, which isn't calculated. Correlations that make electrons heavier are left out. The figures below failed a check, so they are only a guide, and aren't given as values.", "The plasma frequency is 3.79 eV in the ab plane and 0.76 along c, with a root mean square of 3.13. The root-mean-square velocity is 7.72 × 10⁵ m/s. On their own k-mesh, these sums have 0.23 states per eV and atom at the Fermi level.", "The resistivity times λ is 28.9 × 10⁻¹⁶ Ω m² in the ab plane and 564 along c, with a harmonic mean of 42.2.", "These figures aren't quite converged: between the two densest k-meshes that were used, the lowest, the middle and the highest plasma frequency differ by 0.00, 0.15 and 0.15 eV, and their root mean square by 4%.", "These figures fail our check of the slopes at some points, where the interpolated ones are about 8% too shallow.", "The remaining notes are on the crystal's structure and ground state.", "Spin–orbit coupling takes the ground state's density of states at the Fermi level from 0.21 to 0.07 per eV per atom."]}, "run_times": {"this_property": ["r²SCAN single point with band energies, 2 runs (6 atoms, 192 k-points): 17 s (bands at 50 k-points) and 20 s (bands at 105 k-points) on 4 vCPUs (Intel Xeon).", "r²SCAN single point with band energies, 15 runs (6 atoms, 192 k-points): from 11 s (bands at 252 k-points) to 74 s (bands at 2,874 k-points) on 16 vCPUs (Intel Xeon), summing to 9.0 min.", "BoltzTraP2, band interpolation and Boltzmann transport, 5 runs (6 atoms): from 2 s (3 bands, 50 irreducible k-points) to 15 s (4 bands, 1,568 irreducible k-points) on 4 vCPUs (AMD EPYC), summing to 28 s.", "BoltzTraP2, band interpolation and Boltzmann transport, 2 runs (6 atoms, 4 bands): 80 s (4,180 irreducible k-points) and 9.0 min (11,495 irreducible k-points) on 32 vCPUs (AMD EPYC).", "Together these used 8.0 vCPU-hours."]}}